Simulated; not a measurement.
{"formula": "NaTlIn2I4", "space_group": "P2/m", "property": "electric field gradients and quadrupole couplings", "method": {"name": "r²SCAN+rVV10", "program": "dft", "known_error": "In our tests on 74 crystals, 83 quadrupole couplings of various elements lay typically 10% from the measured ones, and within 25% four times in five, though small ones can be far off."}, "notes": ["The gradients are for atoms at rest. Vzz is the tensor's principal value of largest size. A coupling is the size of eQVzz/h, for the isotope's tabulated quadrupole moment Q (Stone, IAEA, INDC(NDS)-0833, 2021). A site's number counts its element's sites in the structure's order.", "Spin–orbit coupling is left out, which can move the gradients at and beside Tl, In and I. In our tests it moved some heavy elements' by next to nothing, and Bi's in Bi₂Se₃ by over half.", "We haven't compared a gradient at Tl with measurement, so the known error doesn't cover it.", "The remaining notes are on the crystal's structure and ground state.", "Without spin–orbit coupling, the gap in r²SCAN+rVV10 of a halide of Tl or Pb is typically about 10% too narrow.", "With spin–orbit coupling a gap in r²SCAN+rVV10 is usually too narrow, so it needn't be nearer the real one than the gap without."], "caution": "Some of these results are doubtful; see the notes after them.", "values": {"sites": {"Na": {"Vzz_1e21_V_per_m2": 0.053, "asymmetry": 0.26, "isotope": "23Na", "quadrupole_coupling_size_MHz": 0.134, "highest_NQR_line_MHz": 0.068}, "Tl": {"Vzz_1e21_V_per_m2": -1.97, "asymmetry": 0.49}, "In1": {"Vzz_1e21_V_per_m2": -0.62, "asymmetry": 0.83, "isotope": "115In", "quadrupole_coupling_size_MHz": 11.6, "highest_NQR_line_MHz": 1.82}, "In2": {"Vzz_1e21_V_per_m2": -0.52, "asymmetry": 0.51, "isotope": "115In", "quadrupole_coupling_size_MHz": 9.73, "highest_NQR_line_MHz": 1.59}, "I1": {"Vzz_1e21_V_per_m2": -1.43, "asymmetry": 0.75, "Vzz_axis": "along its bonds to In and Na", "isotope": "127I", "quadrupole_coupling_size_MHz": 23.7, "highest_NQR_line_MHz": 6.54}, "I2": {"Vzz_1e21_V_per_m2": -1.65, "asymmetry": 0.74, "Vzz_axis": "along b", "isotope": "127I", "quadrupole_coupling_size_MHz": 27.4, "highest_NQR_line_MHz": 7.57}}}, "structure": {"cell": {"a": 8.353, "b": 4.768, "c": 8.373, "beta": 108.96}, "sites": [["Na", "1a", 0, 0, 0], ["Tl", "1f", 0, 0.5, 0.5], ["In", "1e", 0.5, 0.5, 0], ["In", "1g", 0.5, 0, 0.5], ["I", "2m", 0.2431, 0, 0.7613], ["I", "2n", 0.2344, 0.5, 0.2323]], "relaxed_in": "r²SCAN+rVV10", "starting_structure": "a calculated one from the Alexandria database"}, "ground_state": {"method": "r²SCAN+rVV10", "program": "dft", "energy_above_hull_meV_per_atom": 51, "magnetic_order": "none"}, "notes_on_the_results": {"notes": ["By Löwdin's projections, I1's p orbital along the axis of Vzz holds 1.81 electrons, and the two across it 1.73 each on average; I2's p orbital along the axis of Vzz holds 1.82 electrons, and the two across it 1.77 each on average. These counts move charge from anions to cations, so they compare only between sites with like neighbours, and to about 0.03 electron. In our tests an imbalance of under 0.2 electron followed the gradient poorly.", "Where the asymmetry is near 1, Vzz's sign and axis say little."]}, "run_times": {"this_property": ["r²SCAN+rVV10 single point with electric field gradients (8 atoms, 120 k-points): 26 s on 4 vCPUs (Intel Xeon).", "r²SCAN+rVV10 single point (8 atoms, 120 k-points): 47 s on 4 vCPUs (Intel Xeon).", "Together these used 4.9 vCPU-minutes."]}}